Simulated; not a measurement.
{"material": "amorphous SiO₂/largely crystalline HfO₂ with an oxide layer of 50% Tb and 50% W", "family": "dipole layers between amorphous silica and largely crystalline hafnia", "design": {"dopant": "W", "codopant": "Tb", "share": 50}, "added_cations_1e14_per_cm2": {"Tb": 3.63, "W": 3.63}, "method": "Learned potentials made this structure. NEP89 quenched the two films, and PET-MAD relaxed them, and then, with every mass set to 25 u, melted the middle of the stack at 5000 K, held it at 3200 K for 4.5 ps, cooled it to 1400 K in 9 ps and then to 100 K, and relaxed it. r²SCAN in our DFT code at 500 eV (PAW, Γ point, dipole correction) then relaxed it for up to 12 steps, towards 0.12 eV/Å. Atoms tagged 0 stayed where the potentials put them, and those tagged 2 moved as one body. The undoped stacks' and crystalline oxides' values were calculated beforehand in our DFT code, with the same PAW files. A threshold shift is the vacuum step of a blank, which is the same stack with a layer of HfO₂, less this stack's. The learned potential is poor for open 4f shells, so it melted Y in place of Tb, and only the DFT relaxation tells the two apart. There Tb is trivalent, with its 4f electrons held in the core, so their levels are left out of the gap.", "check_against_measurements": "This method missed its check: for six elements, differences between mean shifts were 0.32 V off, where 0.25 was allowed and predicting no change gives 0.44. That supports a large change's direction, and not its size. The other quantities are unchecked. No measured shift was compared for Tb. No measured shift was compared for W.", "limits": "There is no silicon channel, gate metal or fixed charge, and the layer was put at the interface by hand. The potentials have no explicit long-range electrostatics. PET-MAD's energies favour large dipoles more than r²SCAN's do, so it probably exaggerates differences between layers. The slab's free faces can set its gap. The melt's height is fixed by an assumed volume for each oxide, which the added thickness mostly repeats.", "note": "This is one small glass. Its step scatters from glass to glass by 0.6 to 1.2 V, depending on the layer, so only the mean of many is a prediction. A state's shares are as our DFT code divides it among the atoms, and another division would give other shares.", "caution": "Some of these results are doubtful; see the notes after them.", "zero_of_the_shifts": "The blank only adds HfO₂ to HfO₂, which should shift nothing, yet its vacuum step lies 0.26 ± 0.05 V from that of the stack with no layer, for an unknown cause. So the zero of these shifts is unsure by about that much, and those from the blank were mostly more negative than the measured ones. This layer's mean shift is negative from the blank and positive from the stack with no layer, so the calculation doesn't show which way it moves a threshold.", "threshold_shift_of_all_cells_V": {"mean": -0.208, "standard_error": 0.063, "cells": 125, "mean_from_the_stack_with_no_layer": 0.048}, "r2SCAN": {"vacuum_step_hafnia_less_silica_eV": -1.626, "slab_gap_eV": 2.682, "highest_filled_state_shares": {"O": 0.95, "Si": 0.04, "Hf": 0.0, "W": 0.0, "Tb": 0.01}, "lowest_empty_state_shares": {"O": 0.37, "Si": 0.0, "Hf": 0.06, "W": 0.55, "Tb": 0.02}, "threshold_shift_V": 0.257, "largest_force_left_eV_per_angstrom": 0.112, "dopants": {"Tb": {"effective_coordination_number": 5.24, "oxygen_bond_angstrom": 2.257, "share_of_its_oxygens_on_Si": 0.2, "share_of_its_oxygens_on_Hf": 0.6}, "W": {"effective_coordination_number": 4.79, "oxygen_bond_angstrom": 1.857, "share_of_its_oxygens_on_Si": 0.19, "share_of_its_oxygens_on_Hf": 0.57}}, "Si_O_Si_bridges": 44, "oxygens_on_one_Si": 8, "O_O_bonds": 0}, "structure_from_the_learned_potentials": {"cell_angstrom": [10.5, 10.5, 30.0], "elements": "O O Si O O O O Si Si O O Si O O O Si O O Si Si Si O O Si O O O Si O O Si Si O O O O O Si Si O O O Si Si O O Si O O Si O O O O O O O O O Si O Si Si O O O O Si Si O O Si Hf O O O Hf Hf O O O Hf O Hf O Hf Hf O O Hf Hf O O O O Hf O O O O Hf Hf O Hf Hf O O O O O O O O O Hf Hf Hf Hf O O O O O Hf O O Hf O O O O Hf O O O Hf Hf O O O Hf O O O O O O O O W O O O O O W Tb Tb O W O O O W O Tb Tb O O O", "tags": "10001011101011000110110111110011001110110101000100010101111001010000100011221212111121222222212221121212211211221112122212211111111212221122122111111111111111111111111111", "positions_angstrom": [[0.113, 3.165, 11.131], [0.514, 7.755, 8.018], [7.578, 5.099, 6.056], [5.448, 2.96, 7.41], [1.191, 1.859, 13.094], [6.96, 9.418, 5.839], [0.059, 8.114, 12.727], [0.175, 4.821, 11.217], [2.911, 0.388, 9.57], [1.35, 4.02, 5.472], [3.696, 9.84, 13.078], [0.034, 3.964, 6.456], [1.758, 1.171, 10.448], [5.724, 8.776, 11.731], [3.249, 5.728, 5.702], [6.077, 6.374, 8.31], [7.47, 6.648, 5.482], [10.168, 5.701, 9.922], [0.664, 1.637, 11.544], [3.808, 7.034, 6.466], [5.857, 2.909, 10.744], [6.522, 4.232, 11.443], [5.039, 7.69, 5.638], [0.832, 1.103, 14.5], [1.674, 5.354, 11.603], [10.186, 0.301, 11.71], [7.137, 2.178, 9.97], [5.797, 5.656, 11.263], [6.71, 7.757, 7.743], [0.316, 5.029, 7.648], [7.76, 0.791, 9.332], [4.092, 9.088, 11.734], [4.504, 6.445, 7.84], [2.979, 3.756, 7.543], [8.295, 9.143, 12.721], [3.95, 10.124, 10.499], [9.733, 5.439, 12.407], [4.164, 3.02, 8.367], [10.245, 6.651, 13.374], [10.365, 10.293, 14.213], [4.05, 3.232, 5.219], [2.115, 6.316, 9.333], [5.555, 2.891, 5.804], [9.844, 9.605, 12.805], [9.461, 0.794, 8.65], [3.743, 1.508, 8.776], [9.966, 0.881, 7.121], [7.612, 10.244, 10.55], [0.534, 10.145, 6.808], [2.902, 4.169, 5.952], [2.411, 9.718, 8.548], [6.275, 6.375, 9.904], [6.595, 4.036, 5.292], [4.941, 2.163, 11.803], [0.008, 2.388, 6.844], [0.164, 3.406, 18.815], [6.368, 6.406, 12.648], [4.188, 5.622, 11.248], [3.072, 7.832, 11.38], [0.559, 6.25, 8.659], [9.084, 4.483, 5.891], [6.964, 9.832, 12.016], [1.488, 8.949, 7.462], [4.819, 3.655, 9.682], [8.576, 0.774, 6.311], [6.12, 1.372, 5.629], [6.996, 5.216, 7.592], [7.029, 0.372, 6.565], [2.772, 6.318, 10.846], [2.605, 8.134, 6.576], [6.599, 0.377, 8.19], [6.583, 7.89, 6.119], [1.731, 2.164, 19.449], [5.514, 9.025, 20.896], [6.516, 5.544, 24.772], [1.597, 0.296, 22.966], [4.378, 3.886, 20.757], [2.708, 9.043, 23.248], [2.969, 5.445, 17.289], [9.374, 3.794, 22.768], [4.397, 1.73, 16.09], [9.731, 7.032, 17.385], [5.523, 5.102, 17.581], [9.596, 3.858, 20.621], [4.074, 2.046, 24.737], [1.807, 9.091, 19.363], [0.122, 0.293, 24.354], [4.127, 0.297, 22.772], [9.322, 2.046, 24.728], [2.711, 2.046, 23.257], [7.958, 5.543, 23.245], [9.321, 5.549, 24.724], [6.518, 9.039, 24.773], [5.558, 2.178, 20.65], [1.265, 2.044, 24.781], [5.373, 0.29, 24.358], [4.124, 3.793, 22.773], [7.85, 3.718, 19.354], [5.852, 2.599, 18.115], [6.843, 3.791, 22.966], [4.325, 7.249, 20.612], [5.371, 7.291, 24.351], [0.332, 9.013, 20.856], [5.372, 3.792, 24.358], [7.96, 2.043, 23.25], [0.241, 5.452, 20.694], [3.157, 5.591, 21.176], [1.594, 3.794, 22.967], [5.936, 7.467, 18.86], [2.985, 9.101, 21.088], [9.372, 7.293, 22.761], [6.844, 0.292, 22.963], [5.563, 5.46, 20.411], [8.441, 7.34, 19.088], [4.132, 3.586, 17.217], [0.119, 3.794, 24.356], [7.076, 9.004, 19.595], [2.708, 5.546, 23.251], [1.264, 5.546, 24.775], [9.376, 0.298, 22.766], [8.351, 1.896, 17.579], [4.122, 7.291, 22.767], [6.517, 2.04, 24.777], [4.491, 0.379, 20.647], [8.154, 1.77, 20.827], [0.235, 2.118, 20.983], [9.729, 0.282, 20.706], [3.373, 3.532, 19.085], [2.986, 1.995, 21.123], [0.496, 7.569, 18.813], [3.229, 0.336, 18.996], [0.119, 7.293, 24.348], [8.277, 9.027, 21.173], [1.591, 7.294, 22.956], [4.074, 9.042, 24.723], [7.958, 9.042, 23.243], [7.048, 5.63, 18.962], [4.295, 9.595, 16.792], [6.842, 7.293, 22.956], [1.266, 9.04, 24.773], [9.801, 7.17, 20.692], [9.323, 9.044, 24.718], [4.072, 5.546, 24.728], [3.288, 7.717, 18.958], [8.228, 5.621, 21.032], [1.034, 6.098, 14.152], [6.505, 0.415, 13.088], [6.223, 7.12, 15.469], [8.517, 10.443, 19.024], [3.114, 0.432, 16.806], [0.0, 1.899, 15.657], [0.465, 5.53, 16.52], [3.187, 7.021, 15.309], [2.3, 2.101, 17.428], [9.225, 8.698, 16.618], [2.18, 5.594, 15.606], [9.661, 3.647, 16.958], [4.496, 7.2, 17.136], [1.621, 9.82, 17.184], [7.157, 6.231, 14.292], [2.299, 0.64, 15.074], [8.952, 6.761, 14.429], [7.095, 4.583, 14.744], [7.184, 1.862, 19.048], [6.078, 0.26, 19.164], [9.894, 0.108, 17.164], [4.608, 1.156, 13.64], [8.434, 5.451, 17.372], [3.042, 4.078, 15.192], [0.598, 0.418, 19.135]]}, "structure_after_r2SCAN": {"cell_angstrom": [10.5, 10.5, 30.0], "elements": "O O Si O O O O Si Si O O Si O O O Si O O Si Si Si O O Si O O O Si O O Si Si O O O O O Si Si O O O Si Si O O Si O O Si O O O O O O O O O Si O Si Si O O O O Si Si O O Si Hf O O O Hf Hf O O O Hf O Hf O Hf Hf O O Hf Hf O O O O Hf O O O O Hf Hf O Hf Hf O O O O O O O O O Hf Hf Hf Hf O O O O O Hf O O Hf O O O O Hf O O O Hf Hf O O O Hf O O O O O O O O W O O O O O W Tb Tb O W O O O W O Tb Tb O O O", "tags": "10001011101011000110110111110011001110110101000100010101111001010000100011221212111121222222212221121212211211221112122212211111111212221122122111111111111111111111111111", "positions_angstrom": [[0.078, 3.187, 11.05], [0.514, 7.755, 8.018], [7.578, 5.099, 6.056], [5.448, 2.96, 7.41], [1.259, 1.905, 12.959], [6.96, 9.418, 5.839], [0.099, 8.175, 12.547], [0.186, 4.828, 11.17], [2.92, 0.384, 9.557], [1.35, 4.02, 5.472], [3.716, 9.798, 13.062], [0.034, 3.964, 6.456], [1.739, 1.185, 10.368], [5.749, 8.774, 11.701], [3.249, 5.728, 5.702], [6.077, 6.374, 8.31], [7.47, 6.648, 5.482], [10.153, 5.739, 9.915], [0.655, 1.674, 11.447], [3.808, 7.034, 6.466], [5.88, 2.909, 10.7], [6.535, 4.215, 11.438], [5.039, 7.69, 5.638], [0.937, 1.155, 14.365], [1.702, 5.306, 11.537], [10.153, 0.372, 11.638], [7.17, 2.198, 9.932], [5.824, 5.644, 11.259], [6.71, 7.757, 7.743], [0.316, 5.029, 7.648], [7.772, 0.795, 9.316], [4.113, 9.066, 11.711], [4.504, 6.445, 7.84], [2.979, 3.756, 7.543], [8.331, 9.182, 12.709], [3.943, 10.126, 10.501], [9.78, 5.467, 12.38], [4.164, 3.02, 8.367], [10.333, 6.736, 13.251], [10.492, 10.322, 14.1], [4.05, 3.232, 5.219], [2.123, 6.302, 9.306], [5.555, 2.891, 5.804], [9.879, 9.655, 12.718], [9.461, 0.794, 8.65], [3.743, 1.508, 8.776], [9.966, 0.881, 7.121], [7.619, 10.25, 10.531], [0.534, 10.145, 6.808], [2.902, 4.169, 5.952], [2.411, 9.718, 8.548], [6.29, 6.363, 9.899], [6.595, 4.036, 5.292], [4.952, 2.126, 11.712], [0.008, 2.388, 6.844], [0.229, 3.547, 18.62], [6.445, 6.41, 12.614], [4.215, 5.61, 11.263], [3.102, 7.81, 11.332], [0.559, 6.25, 8.659], [9.084, 4.483, 5.891], [6.981, 9.835, 11.993], [1.488, 8.949, 7.462], [4.834, 3.678, 9.661], [8.576, 0.774, 6.311], [6.12, 1.372, 5.629], [6.996, 5.216, 7.592], [7.029, 0.372, 6.565], [2.803, 6.295, 10.811], [2.605, 8.134, 6.576], [6.599, 0.377, 8.19], [6.583, 7.89, 6.119], [1.827, 2.352, 19.278], [5.657, 9.178, 20.711], [6.662, 5.697, 24.584], [1.743, 0.449, 22.778], [4.498, 4.05, 20.571], [2.854, 9.196, 23.06], [3.057, 5.577, 17.094], [9.52, 3.948, 22.58], [4.491, 1.837, 15.968], [9.878, 7.137, 17.211], [5.609, 5.245, 17.422], [9.704, 4.023, 20.432], [4.219, 2.199, 24.549], [1.935, 9.224, 19.197], [0.267, 0.446, 24.166], [4.273, 0.45, 22.584], [9.468, 2.199, 24.54], [2.857, 2.199, 23.069], [8.104, 5.696, 23.056], [9.466, 5.702, 24.536], [6.663, 9.192, 24.585], [5.677, 2.347, 20.466], [1.41, 2.197, 24.592], [5.518, 0.443, 24.169], [4.27, 3.946, 22.585], [7.898, 3.881, 19.22], [5.918, 2.763, 17.926], [6.989, 3.944, 22.778], [4.474, 7.399, 20.425], [5.517, 7.444, 24.163], [0.473, 9.159, 20.689], [5.518, 3.945, 24.17], [8.105, 2.196, 23.062], [0.372, 5.597, 20.495], [3.294, 5.752, 20.991], [1.74, 3.947, 22.779], [6.058, 7.62, 18.68], [3.129, 9.278, 20.902], [9.517, 7.446, 22.573], [6.99, 0.445, 22.775], [5.696, 5.612, 20.234], [8.571, 7.471, 18.897], [4.201, 3.725, 17.046], [0.265, 3.947, 24.168], [7.229, 9.145, 19.411], [2.854, 5.699, 23.063], [1.409, 5.699, 24.586], [9.521, 0.451, 22.578], [8.435, 2.023, 17.44], [4.268, 7.444, 22.579], [6.662, 2.193, 24.589], [4.635, 0.526, 20.47], [8.276, 1.894, 20.613], [0.349, 2.289, 20.806], [9.868, 0.423, 20.514], [3.457, 3.716, 18.915], [3.112, 2.131, 20.929], [0.624, 7.721, 18.636], [3.414, 0.465, 18.782], [0.265, 7.446, 24.16], [8.411, 9.16, 20.994], [1.736, 7.447, 22.768], [4.22, 9.195, 24.535], [8.104, 9.196, 23.055], [7.162, 5.795, 18.76], [4.422, 9.706, 16.578], [6.988, 7.446, 22.767], [1.411, 9.194, 24.585], [9.931, 7.32, 20.506], [9.469, 9.197, 24.53], [4.218, 5.699, 24.54], [3.415, 7.854, 18.788], [8.369, 5.779, 20.85], [1.168, 6.228, 13.969], [6.523, 0.419, 13.061], [6.394, 7.194, 15.392], [8.73, 10.471, 18.828], [3.245, 0.543, 16.703], [0.088, 1.971, 15.488], [0.598, 5.64, 16.319], [3.376, 7.081, 15.058], [2.395, 2.24, 17.268], [9.386, 8.776, 16.411], [2.325, 5.697, 15.387], [9.782, 3.766, 16.714], [4.599, 7.328, 16.948], [1.75, 9.924, 17.035], [7.312, 6.289, 14.218], [2.407, 0.759, 14.948], [9.086, 6.87, 14.344], [7.304, 4.649, 14.709], [7.262, 2.066, 18.864], [6.251, 0.422, 19.01], [10.023, 0.198, 16.988], [4.608, 1.16, 13.576], [8.563, 5.563, 17.209], [3.162, 4.161, 14.997], [0.774, 0.571, 18.983]]}, "notes_on_the_results": {"known_limit": "Where our DFT code holds a lanthanide's 4f shell in the core, it uses pslibrary's PAW files with an added f projector. That projector was set by agreement with VASP, so a repeat in VASP isn't wholly independent. "}, "run_times": ["melt and quench of 2 cells with the learned potential PET-MAD, 64 runs (170 atoms): 2,822 to 5,839 s each on 4 vCPUs (AMD EPYC, Intel Xeon).", "r²SCAN relaxation in our DFT code, 128 runs (170 atoms): 163 to 1,241 s each on 16 vCPUs (AMD EPYC, Intel Xeon).", "HSE06 single point in our DFT code, 3 runs (170 atoms): 606 to 1,069 s each on 16 vCPUs (AMD EPYC, Intel Xeon)."]}